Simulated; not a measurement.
{"film": "amorphous In–Ga oxide (In:Ga = 3:1)", "defect": "one added H", "method": "Plane-wave PAW DFT in VASP 6.6.1, with the potentials In_d, Ga_d_GW, Zn, O and H, at 450 eV, in a periodic amorphous cell of about 72 metal atoms, made self-consistent at the one k-point (¼, ¼, ¼). Each run begins with a rough one in PBEsol, which in a charged cell gives a BRMIX warning, as it starts from neutral atoms. Every run is a single point at a structure that r²SCAN relaxed in our DFT code, in a cell that a learned potential had quenched. A defect's structure is a minimum from a search about one site. It needn't be the lowest there, nor its charge the stable one. The cell has one defect for about 100 O, and a uniform background cancels any charge. Its O are matched to the perfect film's by the least movement, which also names any vacant site, and a distance from the defect is from the nearest of that site and its H. r²SCAN and LAK are meta-GGAs, and HSE06 is a screened hybrid. A shift is a core electron's binding energy, as XPS sees it, less its element's mean in the perfect cell. An initial-state shift has no hole, and is that of the depth of r²SCAN's 1s level, for the metals too. A shift with the hole comes from the cost in total energy of taking an electron from one atom's O 1s, In 3d, Ga 2p or Zn 2p shell and out of the cell, while the valence electrons relax, without spin, and the atoms and the other core electrons are held. That cost less the 1s level's depth is set against its mean over eight O, or two atoms of that metal, drawn at random from the perfect cell, and the difference is added to the initial-state shift. A defect's cell is aligned with the perfect one on the levels of the half of the atoms that lie furthest from the defect. The atoms described are any hydroxyl's O, the nearest metal to any H on metal and, where electrons are trapped, the nearby metal or pair of metals whose spheres gain most s electrons in r²SCAN. Beside an H, those must also match the metals that hold the electrons in our DFT code. If that leaves no O or no metal, the most changed one is added, which is that within 4 Å whose 1s level the defect moves most, up or down. In, Ga and Zn count as bonded to O within 2.65, 2.35 and 2.5 Å, and to H within 2.45, 2.2 and 2.25, and H to O within 1.3.", "film's_making": "The film is modelled by 8 cubic, periodic and stoichiometric cells of 180 atoms, with no surface and no hydrogen of their own. A learned potential cooled each from a melt, at 10 K/ps from 1,900 to 700 K, at no pressure. r²SCAN relaxed the cells to zero pressure, though a cube keeps a shear stress of about 1 GPa, and aged them: it put a vacancy (neutral, and +2) or a proton at each O, or a hydride beside each metal atom, relaxed, undid that and relaxed again, and kept any form that was over 0.04 eV lower with no O–O or metal–metal bond. A wider search can still find lower ones. A sputtered or ALD film isn't made so, and its structure may differ.", "known_errors": "An initial-state shift can have the wrong sign beside a defect: in our first 450 or so defects, r²SCAN's hole added 0.4 to 1.0 eV at a hydroxyl, and took 0.3 to 1.0 eV from a metal with trapped electrons, 0.2 ± 0.1 from a hydride's metal and 0.1 ± 0.2 from an O beside a vacancy. Beside a charged defect that was alone, with no free carriers, the shifts would be roughly 0.2 eV higher for each positive charge and lower for each negative one, which can be 100% of them, and that isn't added. The few drawn atoms leave the zero of the shifts with a hole unsure by about 0.04 eV, or 8% of a shift of 0.5 eV. In five defects' cells, a cutoff of 600 eV or four k-points moved r²SCAN's shifts by at most 0.01 eV, or 2% of their mean size. Between gases, such shifts were within about 5% of those of PySCF with all electrons, though each metal had only two or three gases. No larger cell was tried, and no second code has repeated a film.", "lab_check": "Against hydroxyls' measured O 1s shifts in eight crystalline hydroxides and oxyhydroxides, r²SCAN's were 14% (0.16 eV) off on average, mostly too small, which passes our bar of 25%. LAK's and HSE06's were 12% off. In amorphous InGaZnO₄, ZnGa₂O₄ and ZnAl₂O₄, seven separations of O 1s from a metal's line, less the same in that metal's own oxide, were 92% (0.23 eV) off in r²SCAN, which misses that bar, though the sources themselves scatter by 0.1 to 0.3 eV. The shifts of metal–metal bonds in GaSe and InSe had the right sign and were 33% too small, but are too few for a test. No shift at a vacancy or a hydride was checked.", "series": "XPS shifts: added H atoms in amorphous In–Ga oxide (In:Ga = 3:1)", "cell": {"name": "cell 2, site 144", "atoms_with_no_defect": "In54 Ga18 O108", "side_Å": 13.36, "film's_density_g/cm³": 6.51}, "charge": "+1", "hydrogen_is": "a hydroxyl", "atoms_within_4_Å_of_the_defect_or_described_below,_by_their_numbers_in_this_cell,_xyz_in_Å": "H 180: 0.00 0.00 0.00; O 133: 0.60 0.34 -0.71; O 139: -0.96 -0.35 1.53; O 123: 0.85 -2.35 0.18; In 8: -0.15 1.42 2.20; In 25: 1.38 -1.50 -1.71; In 3: -0.39 1.02 -2.59; O 104: -2.27 0.31 -1.76; In 33: -2.82 0.66 0.37; O 89: 1.08 2.61 0.82; In 6: 2.65 1.37 -0.18; O 144: -1.65 2.40 0.99; In 32: 0.29 -2.05 2.40; Ga 66: -0.37 3.26 -0.17; O 92: 0.06 -0.91 -3.24; O 130: 3.28 -0.32 0.99; O 116: 2.84 0.13 -1.96; O 84: -2.17 -2.66 -0.88; O 160: -0.48 2.98 -1.92; In 27: -1.72 -2.02 -2.83; In 44: -0.49 -3.85 -0.43", "about_this_form": ["The film doesn't go back once this defect is undone, so its changes include a lasting rearrangement."], "atoms": [{"line": "O 1s of atom 133", "is": "a hydroxyl's O", "neighbours_(and_how_many_O_each_metal_has)": "In at 2.23 Å (6 O), In at 2.25 Å (6 O), In at 2.36 Å (6 O); H at 0.989 Å", "from_the_defect_Å": 0.99, "in_the_perfect_film": "In at 2.18 Å (5 O), In at 2.26 Å (6 O), In at 2.27 Å (5 O), In at 2.31 Å (6 O)", "moved_from_there_Å": 0.36, "initial-state_shift_in_r²SCAN_eV": 0.6, "of_which_the_change_from_the_perfect_film_eV": 0.8, "shift_with_the_hole_eV": {"r²SCAN": 1.16, "LAK": 1.29, "HSE06": 1.17}}, {"line": "In 3d of atom 6", "is": "the most changed metal within 4 Å", "neighbours": "O at 2.15, 2.18, 2.23, 2.24, 2.27 and 2.36 Å; nearest metal Ga at 3.22 Å", "from_the_defect_Å": 2.99, "in_the_perfect_film": "O at 2.13, 2.21, 2.24, 2.25, 2.26 and 2.26 Å; nearest metal Ga at 3.19 Å", "moved_from_there_Å": 0.11, "initial-state_shift_in_r²SCAN_eV": 0.63, "of_which_the_change_from_the_perfect_film_eV": 0.22, "shift_with_the_hole_eV": {"r²SCAN": 0.54, "LAK": 0.59, "HSE06": 0.56}}], "other_atoms_within_4_Å": {"columns": "the atom (and its neighbours), its distance from the defect in Å, its initial-state shift in r²SCAN, and the change in that from the perfect film, in eV", "rows": ["O 139 (In3, was In4) 1.84 0.12 0.04", "O 123 (In4) 2.51 0.23 -0.09", "In 8 (5 O, was 6 O) 2.63 0.55 -0.06", "In 25 (6 O, was 5 O) 2.67 0.25 0.19", "In 3 (6 O, was 5 O) 2.81 -0.13 -0.04", "O 104 (In4, was In3) 2.89 -0.03 0.09", "In 33 (6 O) 2.92 0.49 0.22", "O 89 (In3Ga) 2.94 0.51 0.22", "O 144 (In3Ga) 3.08 0.61 0.20", "In 32 (6 O) 3.17 0.42 -0.12", "Ga 66 (4 O) 3.29 0.13 0.09", "O 92 (In4) 3.37 0.14 -0.07", "O 130 (In3) 3.44 -0.26 0.06", "O 116 (In3Ga) 3.46 0.11 0.23", "O 84 (In2Ga) 3.54 0.03 0.11", "O 160 (In2Ga) 3.58 0.04 0.00", "In 27 (6 O, was 5 O) 3.88 0.14 0.09", "In 44 (6 O) 3.90 0.17 0.08"]}, "initial-state_shifts_in_r²SCAN_of_the_cell's_107_O_other_than_a_hydroxyl's": {"mean_change_from_the_perfect_film_of_the_10_within_4_Å_eV": 0.08, "greatest_eV": {"here": 0.99, "at_the_same_sites_in_the_perfect_film": 0.83}, "number_over_+0.8_eV": {"here": 1, "at_the_same_sites_in_the_perfect_film": 1}}, "rough_addition_to_the_shifts_beside_the_defect_if_it_were_alone,_with_no_background_or_free_carriers,_as_a_point_charge_in_the_film's_calculated_static_permittivity_eV": 0.17, "mean_seconds_for_one_hole_on_16_vCPUs,_with_the_last_two_starting_from_r²SCAN's_orbitals": {"the start in PBEsol": 293, "r²SCAN": 524, "LAK": 866, "HSE06": 2784}, "run_times": ["r²SCAN ground state, with core levels and field gradients, in VASP, 2 runs (180 to 181 atoms): 739 to 831 s each on 16 vCPUs (AMD EPYC).", "single points with a core hole in r²SCAN, then LAK, then HSE06, in VASP, 2 runs (181 atoms): 3,854 to 5,085 s each on 16 vCPUs (AMD EPYC).", "LAK ground state, with core levels and field gradients, in VASP (181 atoms): 803 s on 16 vCPUs (AMD EPYC).", "HSE06 ground state, with core levels and field gradients, in VASP (181 atoms): 3,185 s on 16 vCPUs (AMD EPYC)."]}